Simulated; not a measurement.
{"formula": "Ta3Ru", "space_group": "Immm", "property": "orbital make-up of the electronic states", "method": {"name": "r²SCAN, with Löwdin's projections of the states", "program": "our DFT code", "known_error": "In our tests on 61 crystals, our DFT code and VASP agreed within 0.05 eV on a centre and 1 point on a share nine times in ten, but another choice of orbitals often changes a share by 10 to 60% of itself, and typically moves a centre by 0.1 eV, or by 0.3 for an early metal's d and 0.7 for a metal's p."}, "notes": ["Our DFT code projects the states on free atoms' orbitals, made orthogonal by Löwdin's method, and our own script averages over energy, so counts and shares are approximate.", "A shell's centre is the mean energy of the middle 80% of its filled states, over all its element's atoms, and its marks are the means around their 10% and 90% points. Its count includes its share of the bonds, so a formally empty shell has one too.", "Energies are from the Fermi level, and states are counted down to −12 eV, or −17 for Ta 5d. A shell may have gaps between its marks, so its centre is a mean and needn't be a level. Weight in a distant band can pull a mark far out, and the centre too.", "Densities of states are of both spins, and are converged to about 5%, except beside narrow peaks and in dips. Those at the Fermi level are averaged over about 0.1 eV, so beside a steep edge they take in its tail.", "The rest of the states lies in shells that aren't named, such as most elements' outer s, or in no orbital, as between the atoms. Most metals' empty p shells aren't projected on, so their neighbours' counts and shares take in part of that weight.", "These states are calculated without spin–orbit coupling, which would split Ta 5d."], "values": {"filled_shells": {"Ta 5d": {"electrons_per_atom": 4.0, "centre_eV": -2.51, "lower_mark_eV": -4.7, "upper_mark_eV": -0.7}, "Ru 4d": {"electrons_per_atom": 7.2, "centre_eV": -3.29, "lower_mark_eV": -4.8, "upper_mark_eV": -1.7}}, "states_at_the_fermi_level_per_eV_per_atom": 0.46, "mean_states_per_eV_per_atom_in_ranges_from_the_fermi_level": {"−1.5 to 0 eV": 0.78, "−0.3 to 0 eV": 0.48, "0 to 0.3 eV": 0.51, "0 to 1.5 eV": 0.89}, "shares_at_the_fermi_level_percent": {"Ta 5d": 72, "Ru 4d": 13, "the rest": 15}, "states_at_the_fermi_level_per_eV_per_atom_of_its_element": {"Ta 5d": 0.44, "Ru 4d": 0.23}}, "structure": {"cell": {"a": 3.197, "b": 4.536, "c": 9.246}, "sites": [["Ta", "2a", 0, 0, 0], ["Ta", "4j", 0.5, 0, 0.2556], ["Ru", "2c", 0.5, 0.5, 0]], "relaxed_in": "r²SCAN", "starting_structure": "a calculated one from the Alexandria database"}, "ground_state": {"method": "r²SCAN", "program": "our DFT code", "energy_above_hull_meV_per_atom": 29, "magnetic_order": "none"}, "notes_on_the_results": {"notes": ["Within 1.5 eV of the Fermi level the density of states, per eV and atom and averaged over about 0.1 eV, is highest (1.22) at the upper end of that range. Within 1.5 eV of the Fermi level it is lowest (0.44) at −0.10 eV.", "The remaining notes are on the crystal's structure and ground state.", "The crystal lies 29 meV per atom above another structure of this formula, one from Alexandria in space group P4/mmm."]}, "run_times": {"this_property": ["Our DFT code, r²SCAN single point with density of states (4 atoms, 12×12×12 k-mesh, 22×22×22 k-mesh for the density of states): 21 s on 16 vCPUs (Intel Xeon)."]}}